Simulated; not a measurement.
{"property": "how strain changes a point defect's energies", "host": "fcc Rh", "formula": "Rh", "defect": "Mg on a site of Rh", "symbol": "Mg_Rh", "method": "Plane-wave PAW DFT, in a supercell of 108 sites with 6×6×6 k-points, Methfessel–Paxton smearing of 0.2 eV and the defect's own symmetry, at 0 K and without vibrations, dispersion or spin–orbit coupling. It started on that site and was rattled and relaxed, and no other site was searched. PBEsol relaxed the atoms to 0.005 eV/Å without strain, and to 0.01 at each strain of the series. r²SCAN and RPBE each moved the atoms again, without strain. Each method has its own lattice and elastic constants, and its cutoff's middle is 390 eV in PBEsol, 450 eV in r²SCAN and 390 eV in RPBE. Each relaxed cell was searched for lower electronic states of that symmetry. A strained one starts from the unstrained structure and magnetic order, so another form may come lower under strain. Dipoles come from the stress less the perfect supercell's, averaged over the defect's own symmetry.", "known_error": "On about 4×4×4 k-points the main method (PBEsol, or RPBE in Fe, Co and Ni) missed 63 measured volumes of solutes and vacancies in elemental metals by just over 25% of their mean size on average, with every clear sign right, which narrowly fails a mark that was set beforehand. It was worst in iron and for both vacancies that were checked, whose contractions came out about twice the measured ones. No compound was checked. The series' departures from straight lines depend on the k-mesh, and are unsure.", "definitions": "Strain and stress are positive in tension. The conventional cell's a lies along x and its b in the plane of x and y, and tensors are listed as xx, yy, zz, yz, xz and xy. The elastic dipole is minus the formation energy's slope in the strain, with the atoms' chemical potentials fixed. The relaxation volume is that energy's slope in the pressure, where 1 Å³ is 6.24 meV/GPa. It's the crystal's change of volume at a fixed number of sites. An atom's listed neighbours are only its nearest, and may leave out bonds that are over about a tenth longer. Under biaxial strain the crystal is a film on the named plane with a free face, and under uniaxial stress a bar along the named direction with free sides, both by linear elasticity.", "notes": [], "host_crystal": {"space_group": "Fm-3m", "a_b_c_Å": {"PBEsol": [3.78, 3.78, 3.78], "r²SCAN": [3.8, 3.8, 3.8], "RPBE": [3.853, 3.853, 3.853]}, "volume_per_atom_Å3": {"PBEsol": 13.5, "r²SCAN": 13.72, "RPBE": 14.3}, "bulk_modulus_GPa": {"PBEsol": 296, "r²SCAN": 282, "RPBE": 239}, "elastic_constants_in_PBEsol_GPa": {"C11": 473, "C12": 208, "C44": 214}}, "structure_in_PBEsol": {"point_group_within_0.04_Å": "m-3m", "in_words": "One Mg has 12 Rh at 2.69 Å, and lies on a site of Rh, which in the perfect crystal has 12 neighbours at a mean 2.67 Å.", "nearest_atoms_Å": ["Mg 0.00 0.00 0.00", "Rh 1.90 1.90 0.00", "Rh 1.90 0.00 1.90", "Rh 1.90 0.00 -1.90", "Rh -1.90 1.90 0.00", "Rh -1.90 -1.90 0.00", "Rh 0.00 -1.90 -1.90", "Rh -1.90 0.00 1.90", "Rh 0.00 1.90 1.90", "Rh 0.00 -1.90 1.90", "Rh 1.90 -1.90 0.00", "Rh -1.90 0.00 -1.90", "Rh 0.00 1.90 -1.90"]}, "Bader_charges_and_volumes_in_PBEsol": "Mg +1.57 e and 4.9 Å³", "elastic_dipole_eV": {"PBEsol": [3.2, 3.2, 3.2, 0.0, 0.0, 0.0], "r²SCAN": [2.9, 2.9, 2.9, 0.0, 0.0, 0.0], "RPBE": [3.1, 3.1, 3.1, 0.0, 0.0, 0.0]}, "relaxation_volume_Å3": {"PBEsol": 1.7, "r²SCAN": 1.6, "RPBE": 2.1}, "slopes_of_the_formation_energy": {"meV_per_%_of_biaxial_strain": {"(1 1 1)": {"PBEsol": -47, "r²SCAN": -42, "RPBE": -46}}, "meV_per_%_of_strain_under_uniaxial_stress": {"[1 0 0]": {"PBEsol": -12, "r²SCAN": -11, "RPBE": -12}}}, "agreement_of_the_methods": "Each of the defect's volumes and slopes has 3 methods. Of the 3 that aren't close to zero, they agree on every sign, and their range is a median 11% of the largest size.", "series_in_PBEsol": {"hydrostatic_pressure": {"volume_change_%": [-1.5, 0.0, 1.5], "pressure_GPa": [4.63, 0.0, -4.26], "defect": {"change_in_formation_energy_meV": [45, 0, -51], "mean_distance_from_Mg_to_its_12_nearest_Rh_Å": [2.676, 2.692, 2.708]}}, "biaxial_strain_on_(1 1 1)": {"strain_%": [-2.0, -1.0, 0.0, 1.0, 2.0], "stress_GPa": [-14.8, -6.96, 0.0, 6.14, 11.53], "volume_change_per_unit_strain": 1.47, "defect": {"change_in_formation_energy_meV": [68, 41, 0, -52, -116], "mean_distance_from_Mg_to_its_12_nearest_Rh_Å": [2.66, 2.676, 2.692, 2.708, 2.725]}}, "uniaxial_stress_along_[1 0 0]": {"strain_%": [-1.0, 0.0, 1.0], "stress_GPa": [-3.49, 0.0, 3.43], "volume_change_per_unit_strain": 0.39, "defect": {"change_in_formation_energy_meV": [10, 0, -15], "mean_distance_from_Mg_to_its_12_nearest_Rh_Å": [2.687, 2.692, 2.696]}}}, "run_times": ["PBEsol relaxation, in the DFT code (108 atoms): 48 s on 32 vCPUs (AMD EPYC).", "PBEsol relaxation and search for lower states of the perfect supercell, in the DFT code (108 atoms): 90 s on 32 vCPUs (AMD EPYC).", "PBEsol relaxation and search for lower states, in the DFT code (108 atoms): 272 s on 32 vCPUs (AMD EPYC).", "PBEsol relaxations and searches for lower states under strain of the perfect supercell, in the DFT code, 3 runs (108 atoms): 235 to 547 s each on 32 vCPUs (AMD EPYC).", "PBEsol relaxations and searches for lower states under strain, in the DFT code, 3 runs (108 atoms): 618 to 1,395 s each on 32 vCPUs (AMD EPYC).", "r²SCAN relaxation and search for lower states of the perfect supercell, in the DFT code (108 atoms): 166 s on 32 vCPUs (AMD EPYC).", "r²SCAN relaxation and search for lower states, in the DFT code (108 atoms): 594 s on 32 vCPUs (AMD EPYC).", "RPBE relaxation and search for lower states of the perfect supercell, in the DFT code (108 atoms): 82 s on 32 vCPUs (AMD EPYC).", "RPBE relaxation and search for lower states, in the DFT code (108 atoms): 344 s on 32 vCPUs (AMD EPYC)."]}